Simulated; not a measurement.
{"formula": "Na2SnGeO5", "space_group": "P4/nmm", "property": "orbital make-up of the electronic states", "method": {"name": "r²SCAN, with Löwdin's projections of the states", "program": "our DFT code", "known_error": "In our tests on 61 crystals, our DFT code and VASP agreed within 0.05 eV on a centre and 1 point on a share nine times in ten, but another choice of orbitals often changes a share by 10 to 60% of itself, and typically moves a centre by 0.1 eV, or by 0.3 for an early metal's d and 0.7 for a metal's p."}, "notes": ["Our DFT code projects the states on free atoms' orbitals, made orthogonal by Löwdin's method, and our own script averages over energy, so counts and shares are approximate.", "A shell's centre is the mean energy of the middle 80% of its filled states, over all its element's atoms, and its marks are the means around their 10% and 90% points. Its count includes its share of the bonds, so a formally empty shell has one too.", "What a shell has below the lowest energy that is counted, as in the 2s bands of N, O and F, is left out, so its count can be short.", "Energies are from the valence-band top, and states are counted down to −12 eV, or −17 for Sn 5s and Ge 4s. A shell may have gaps between its marks, so its centre is a mean and needn't be a level. Weight in a distant band can pull a mark far out, and the centre too.", "The shares of the highest filled and the lowest empty state are means over any states that are degenerate with them. Those within 0.3 eV can differ, since a flatter band nearby can outweigh that state.", "These states are calculated without spin–orbit coupling, which would split Sn 5p.", "The remaining notes are on the crystal's structure and ground state.", "The gap in r²SCAN is typically 20 to 30% too narrow, by our tests."], "caution": "Some of these results are doubtful; see the notes after them.", "structure": {"origin_choice": 2, "cell": {"a": 6.686, "c": 5.274}, "sites": [["Na", "4d", 0, 0, 0], ["Sn", "2c", 0.25, 0.25, 0.4446], ["Ge", "2b", 0.75, 0.25, 0.5], ["O", "2c", 0.25, 0.25, 0.8099], ["O", "8i", 0.25, 0.5391, 0.3034]], "relaxed_in": "r²SCAN", "starting_structure": "a calculated one from the Open Quantum Materials Database"}, "values": {"filled_shells": {"Sn 5s": {"electrons_per_atom": 0.7, "centre_eV": -6.02, "lower_mark_eV": -10.1, "upper_mark_eV": -3.6}, "Sn 5p": {"electrons_per_atom": 0.9, "centre_eV": -3.27, "lower_mark_eV": -5.6, "upper_mark_eV": -1.0}, "Ge 4s": {"electrons_per_atom": 0.5, "centre_eV": -6.98, "lower_mark_eV": -8.0, "upper_mark_eV": -5.5}, "Ge 4p": {"electrons_per_atom": 1.0, "centre_eV": -3.86, "lower_mark_eV": -5.5, "upper_mark_eV": -2.6}, "O 2p": {"electrons_per_atom": 5.1, "centre_eV": -1.95, "lower_mark_eV": -5.1, "upper_mark_eV": -0.1}}, "shares_within_0.3_eV_of_the_valence_band_top_percent": {"O 2p": 95, "Sn 5p": 2, "the rest": 3}, "shares_within_0.3_eV_of_the_conduction_band_bottom_percent": {"Sn 5s": 21, "O 2p": 17, "Ge 4s": 8, "Sn 5p": 1, "the rest": 52}, "shares_of_the_highest_filled_state_percent": {"O 2p": 97, "Sn 5p": 1, "the rest": 2}, "shares_of_the_lowest_empty_state_percent": {"Sn 5s": 21, "O 2p": 13, "Ge 4s": 9, "Sn 5p": 1, "the rest": 56}}, "ground_state": {"method": "r²SCAN", "program": "our DFT code", "energy_above_hull_meV_per_atom": 45, "magnetic_order": "none"}, "notes_on_the_results": {"notes": ["The rest of the states lies in shells that aren't named, such as most elements' outer s, or in no orbital, as between the atoms. At the conduction-band bottom it is so large that the named shells are a poor description. Most metals' empty p shells aren't projected on, so their neighbours' counts and shares take in part of that weight."]}, "run_times": {"this_property": ["Our DFT code, r²SCAN single point with density of states (18 atoms, 80 k-points, 891-point k-mesh for the density of states): 27 s on 16 vCPUs (Intel Xeon)."]}}